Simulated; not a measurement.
{"formula": "Cu2CdSiTe4", "space_group": "I-42m", "property": "point defect", "of": {"defect": "Mg on Cu's site"}, "method": {"name": "r²SCAN+rVV10 supercell at one k-point, searched from several starting structures in PBEsol, corrected for its size, and set against HSE06's band edges", "program": "VASP 6.6.1, with our DFT code for the band edges and the permittivity, and pydefect 0.10.1 for the correction", "known_error": "Twenty donors' levels were 0.15 eV from measured ones on average, but the seven deeper than 0.1 eV were 0.4 off and the worst 1.4; formation energies were 0.5 eV off for Schottky and Frenkel pairs, nearly all in halides, and a like calculation of neutral oxygen vacancies was 0.8 eV off."}, "notes": ["Charges from +1 to −1 were calculated, in a supercell of 48 atoms whose images lie 11.3 Å apart. There, at one mean-value k-point, away from Γ, VASP relaxed six defect structures with PBEsol, and then, with r²SCAN+rVV10, the best at each charge that the defect held. A relaxation stops, often at its first step in the second functional, once it is predicted to gain under 4 meV more in the first or 8 meV in the second, and that gain is counted. One that runs out of steps may have up to 50 meV left. The size correction (after Kumagai and Oba) uses a static permittivity of 12.4 to 12.6 by axis.", "Only the nearest neighbours are listed, so longer bonds may be left out.", "The remaining notes are on the crystal's structure and ground state.", "r²SCAN+rVV10 puts Cu's and Ag's filled d levels too high, so such a compound's gap is typically 0.6 to 1.1 eV too narrow, and can close.", "With spin–orbit coupling a gap in r²SCAN+rVV10 is usually too narrow, so it needn't be nearer the real one than the gap without."], "caution": "Some of these results are doubtful; see the notes after them.", "values": {"host_band_gap_eV": 1.29, "stable_charges": [1, 0], "transition_levels": [{"charges": "+1/0", "above_valence_band_eV": 1.27, "below_conduction_band_eV": 0.02, "kind": "shallow donor"}], "formation_energy_with_fermi_level_at_valence_band_top_eV": {"+1": 0.16, "0": 1.43}, "formation_energy_with_fermi_level_in_mid_gap_eV": 0.81, "growth_for_these_energies": {"favours_the_defect": "most", "chemical_potentials_from_elements_at_0_K_eV": {"Mg": -1.91, "Cu": -0.1}, "in_equilibrium_with": ["the phases into which the crystal would decompose, in its place", "solid CdTe from the Materials Project", "solid Cu₄Si from our own calculations", "solid Si₂Te₃ from our own calculations", "solid MgTe from the Materials Project"]}}, "structure": {"cell": {"a": 6.116, "c": 11.785}, "sites": [["Cu", "4d", 0, 0.5, 0.25], ["Cd", "2a", 0, 0, 0], ["Si", "2b", 0, 0, 0.5], ["Te", "8i", 0.2299, 0.2299, 0.3652]], "relaxed_in": "r²SCAN+rVV10", "starting_structure": "a calculated one from the Materials Project"}, "ground_state": {"method": "r²SCAN+rVV10", "program": "our DFT code", "energy_above_hull_meV_per_atom": 8, "magnetic_order": "none"}, "notes_on_the_results": {"notes": ["Aligned by the mean electrostatic potential, HSE06's valence-band top lies 0.43 eV below r²SCAN+rVV10's, and its conduction-band bottom 0.12 eV above r²SCAN+rVV10's, whose gap is 0.75 eV with the supercell's settings. These values leave out spin–orbit coupling, which narrows the ground state's gap by 0.17 eV. Unless it is said below, a deep level stays put while those edges move, so its depth changes by that edge's shift.", "The level (+1/0) is shallow: no deeper state of its electron was found by a search that began in PBEsol, and a hydrogen-like model with a calculated band mass of 0.23 free-electron masses binds it by roughly 0.02 eV.", "At a charge of +1, it has 4 Te at 2.74 Å, where Cu had 4 Te at 2.56 Å.", "These energies put the crystal 8 meV per atom above its competing phases of other formulas, which is within the functional's error, so it is taken as level with them, which narrows the chemical potentials' range or fixes them.", "At a charge of −1 the extra electrons spread widely from each of the search's usual starting structures that settled in PBEsol, whose conduction band lies too low. So two distorted starting structures were relaxed again at a k-point where that band lies 0.17 eV higher. None gave a settled structure with those electrons localised in the gap. A DX centre isn't ruled out.", "With the Fermi level at the valence-band top, the formation energy is 3.62 eV at a charge of −1. By these runs that charge is never stable, and in a larger cell the defect may not keep it."]}, "run_times": {"this_property": ["Our DFT code, r²SCAN single point, 2 runs (8 atoms): 11 s (75 k-points) and 17 s (200 k-points) on 4 vCPUs (Intel Xeon).", "Our DFT code, r²SCAN single point with band energies, 3 runs (8 atoms, 5×5×5 k-mesh): from 7 s (bands at 4 k-points) to 17 s (bands at 70 k-points) on 4 vCPUs (AMD EPYC), summing to 32 s.", "Our DFT code, HSE06 single point with band energies (8 atoms, 75 k-points, bands at 3 k-points): 75 s on 16 vCPUs (Intel Xeon).", "Our DFT code, r²SCAN DFPT Γ-point phonons, permittivity and Born charges with their ground state (8 atoms, 200 k-points, further k-points of its own for the field's response): 4.3 min on 4 vCPUs (Intel Xeon 6975P-C).", "pydefect, finite-size charge corrections, 7 runs: 2 to 3 s each on 4 vCPUs (AMD EPYC), summing to 15 s.", "Its runs, timed or not, include those on the perfect crystal, and any on an element, but not those behind its hull of competing phases."]}}